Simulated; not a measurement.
{"formula": "Rb5Pa3Te8", "space_group": "R-3m", "property": "electric field gradients and quadrupole couplings", "method": {"name": "r²SCAN+rVV10", "program": "dft", "known_error": "In our tests on 74 crystals, none a known magnet or with a U, 83 quadrupole couplings lay typically 10% from the measured ones, but small ones can be far off, and in four salts with nearly degenerate d orbitals Fe's Mössbauer splittings were mostly 1.6 to 3 times too large."}, "notes": ["The gradients are for atoms at rest. Vzz is the tensor's principal value of largest size. A coupling is the size of eQVzz/h, for the isotope's tabulated quadrupole moment Q (Stone, IAEA, INDC(NDS)-0833, 2021). A site's number counts its element's sites in the structure's order.", "Spin–orbit coupling is left out, which can move the gradients at and beside Pa and Te. In our tests it moved some heavy elements' by next to nothing, and Bi's in Bi₂Se₃ by over half.", "The remaining notes are on the crystal's structure and ground state.", "Few compounds of Pa have been made, so a missing competing phase is likelier than usual.", "A partly filled 5f shell has several states in r²SCAN, and a calculation can end in one that is up to 0.1 eV per atom above the lowest, with another gap and another ranking of the magnetic orders.", "r²SCAN+rVV10 can choose the wrong magnetic order, or give one to a crystal that really has none."], "caution": "Some of these results are doubtful; see the notes after them.", "structure": {"cell": {"a": 9.391, "c": 25.153}, "sites": [["Rb", "3a", 0, 0, 0], ["Rb", "3b", 0, 0, 0.5], ["Rb", "9d", 0.5, 0, 0.5], ["Pa", "9e", 0.5, 0, 0], ["Te", "6c", 0, 0, 0.2651], ["Te", "18h", 0.1525, 0.8475, 0.5977]], "relaxed_in": "r²SCAN+rVV10", "starting_structure": "a calculated one from the Alexandria database"}, "values": {"sites": {"Rb1": {"Vzz_1e21_V_per_m2": 1.94, "asymmetry": 0.05, "Vzz_axis": "along c", "isotope": "87Rb", "quadrupole_coupling_size_MHz": 6.27, "highest_NQR_line_MHz": 3.13}, "Rb2": {"Vzz_1e21_V_per_m2": -3.67, "asymmetry": 0.11, "Vzz_axis": "along c", "isotope": "87Rb", "quadrupole_coupling_size_MHz": 11.8, "highest_NQR_line_MHz": 5.93}, "Rb3": {"Vzz_1e21_V_per_m2": -2.46, "asymmetry": 0.51, "isotope": "87Rb", "quadrupole_coupling_size_MHz": 7.93, "highest_NQR_line_MHz": 4.13}, "Pa": {"Vzz_1e21_V_per_m2": null}, "Te1": {"Vzz_1e21_V_per_m2": -3.93, "asymmetry": 0.24}, "Te2": {"Vzz_1e21_V_per_m2": -10.7, "asymmetry": 0.16}}}, "ground_state": {"method": "r²SCAN+rVV10", "program": "dft", "energy_above_hull_meV_per_atom": 40, "magnetic_order": "antiferromagnetic"}, "notes_on_the_results": {"notes": ["In 10²¹ V/m², Vzz comes out as +12.8 (asymmetry 0.88) at Pa. That isn't given as a value, since the f shell may be partly filled, and this calculation can't be relied on for which of its orbitals are filled.", "The gradients are those of the magnetic state, whose order, uneven filling of the orbitals or slight distortion can give a site a gradient or an asymmetry that the structure's symmetry forbids. Where it makes a site's atoms differ, the largest is given. Vzz runs from −2.46 to −2.30 at Rb3, from −5.3 to +12.8 at Pa and from −10.7 to −8.6 at Te2. An NQR line leaves out the hyperfine field of that order, which would split it.", "Where the asymmetry is near 1, Vzz's sign and axis say little.", "The remaining notes are on the crystal's structure and ground state.", "The ground state's moments on protactinium are the spins alone, without the orbital moments that spin–orbit coupling brings. The real moments on protactinium, and their order, may be quite different, or they may vanish.", "In its magnetic order, a distortion strains the crystal by up to 0.3% and shifts atoms by up to 0.04 Å, which is averaged out in the structure that is given.", "The ground state's band edges weren't searched for again with spin–orbit coupling, so its gap with that may be too wide.", "In r²SCAN+rVV10, a gap as narrow as this crystal's is often half the real one, or less."]}, "run_times": {"this_property": ["r²SCAN+rVV10 single point with electric field gradients (32 atoms, 100 k-points, spin-polarised): 23 min on 16 vCPUs (Intel Xeon)."]}}